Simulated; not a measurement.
{"formula": "Na2HfTe3", "space_group": "C2/m", "property": "electric field gradients and quadrupole couplings", "method": {"name": "r²SCAN+rVV10", "program": "dft", "known_error": "In our tests on 74 crystals, 83 quadrupole couplings of various elements lay typically 10% from the measured ones, and within 25% four times in five, though small ones can be far off."}, "notes": ["The gradients are for atoms at rest. Vzz is the tensor's principal value of largest size. A coupling is the size of eQVzz/h, for the isotope's tabulated quadrupole moment Q (Stone, IAEA, INDC(NDS)-0833, 2021). A site's number counts its element's sites in the structure's order.", "Spin–orbit coupling is left out, which can move the gradients at and beside Hf and Te. In our tests it moved some heavy elements' by next to nothing, and Bi's in Bi₂Se₃ by over half.", "The remaining notes are on the crystal's structure and ground state.", "Without spin–orbit coupling, a narrow gap in r²SCAN+rVV10 of a compound of Sb, Te, Hg or Tl can be too wide as well as too narrow.", "With spin–orbit coupling a gap in r²SCAN+rVV10 is usually too narrow, so it needn't be nearer the real one than the gap without."], "values": {"sites": {"Na1": {"Vzz_1e21_V_per_m2": -0.78, "asymmetry": 0.01, "Vzz_axis": "towards a neighbouring Te", "isotope": "23Na", "quadrupole_coupling_size_MHz": 1.97, "highest_NQR_line_MHz": 0.983}, "Na2": {"Vzz_1e21_V_per_m2": -0.08, "asymmetry": 0.02, "Vzz_axis": "towards a neighbouring Te", "isotope": "23Na", "quadrupole_coupling_size_MHz": 0.202, "highest_NQR_line_MHz": 0.101}, "Na3": {"Vzz_1e21_V_per_m2": 0.4, "asymmetry": 0.25, "Vzz_axis": "towards a neighbouring Te", "isotope": "23Na", "quadrupole_coupling_size_MHz": 1.02, "highest_NQR_line_MHz": 0.513}, "Hf": {"Vzz_1e21_V_per_m2": -2.91, "asymmetry": 0.04, "isotope": "177Hf", "quadrupole_coupling_size_MHz": 237, "highest_NQR_line_MHz": 50.8}, "Te1": {"Vzz_1e21_V_per_m2": -8.39, "asymmetry": 0.29}, "Te2": {"Vzz_1e21_V_per_m2": -6.89, "asymmetry": 0.4}}}, "structure": {"cell": {"a": 7.418, "b": 12.875, "c": 7.749, "beta": 108.75}, "sites": [["Na", "2a", 0, 0, 0], ["Na", "2d", 0, 0.5, 0.5], ["Na", "4g", 0, 0.3451, 0], ["Hf", "4h", 0, 0.1696, 0.5], ["Te", "4i", 0.2157, 0, 0.7223], ["Te", "8j", 0.2434, 0.1798, 0.2722]], "relaxed_in": "r²SCAN+rVV10", "starting_structure": "a calculated one, made by putting other elements into a structure from the Materials Project or the Crystallography Open Database and relaxing it with the learned potential PET-OMat"}, "ground_state": {"method": "r²SCAN+rVV10", "program": "dft", "energy_above_hull_meV_per_atom": 0, "magnetic_order": "none"}, "run_times": {"this_property": ["r²SCAN+rVV10 single point with electric field gradients (12 atoms, 5×5×5 k-mesh): 17 s on 16 vCPUs (Intel Xeon)."]}}